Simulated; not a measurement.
{"formula": "Sr5Cr3O12F", "space_group": "P2_1", "property": "electronic permittivity and Born charges", "method": {"name": "HSE06 perturbation theory, with the ions held, on the structure from r²SCAN+U (U = 1 eV on Cr), in its magnetic order", "program": "dft", "known_error": "In our tests of HSE06 on 15 magnetic insulators, beside four in which it gave no value or didn't finish, the electronic permittivity was typically 6% from the measured one, and no crystal's mean error was much over 10%, except in two compounds of Eu, whose values were 20 and 51% too high."}, "notes": ["The indices and the reflectance, at normal incidence, hold well below the gap and above the vibrations, and the polarisability is by Clausius and Mossotti's relation. A single permittivity is a mean over directions, and the single index and the reflectance follow from the mean electronic permittivity. The principal indices are listed lowest first, and the birefringence is their spread.", "Tensors have x along a and y in the plane of a and b, and a Born tensor is that of the atom at its site's listed position, with a row for each direction of the field. An element's sites are numbered in the structure's order.", "The structure's stability wasn't tested in HSE06.", "The remaining notes are on the crystal's structure and ground state.", "r²SCAN+U can choose the wrong magnetic order, or give one to a crystal that really has none.", "With a U, an order of the d orbitals can distort a crystal far more than it really does."], "caution": "Some of these results are doubtful; see the notes after them.", "values": {"electronic_permittivity": 3.22, "refractive_index": 1.8, "principal_refractive_indices": [1.781, 1.803, 1.803], "birefringence": 0.022, "reflectance_below_the_gap": 0.081, "electronic_polarisability_Å3_per_formula_unit": 32.4, "electronic_permittivity_tensor": [[3.25, 0, 0], [0, 3.17, 0], [0, 0, 3.25]], "born_charges_e": [{"site": "Sr1", "mean": 2.66, "tensor": [[2.73, -0.02, 0.09], [0, 2.59, -0.02], [0.31, 0, 2.65]]}, {"site": "Sr2", "mean": 2.66, "tensor": [[2.84, 0, -0.25], [-0.01, 2.59, 0.01], [-0.02, 0.01, 2.54]]}, {"site": "Sr3", "mean": 2.66, "tensor": [[2.5, 0.03, -0.18], [0.02, 2.59, 0.02], [0.05, 0.03, 2.88]]}, {"site": "Sr4", "mean": 2.6, "tensor": [[2.55, 0.01, 0.26], [0.01, 2.72, -0.02], [-0.23, 0, 2.52]]}, {"site": "Sr5", "mean": 2.57, "tensor": [[2.52, 0.01, 0.22], [0.01, 2.66, -0.02], [-0.24, -0.01, 2.54]]}, {"site": "Cr1", "mean": 3.47, "tensor": [[3.63, -0.34, 0.45], [-0.29, 3.03, 0.04], [0.43, 0.01, 3.73]]}, {"site": "Cr2", "mean": 3.46, "tensor": [[4.07, -0.18, -0.17], [-0.12, 3.05, 0.29], [-0.18, 0.32, 3.27]]}, {"site": "Cr3", "mean": 3.47, "tensor": [[3.31, 0.2, -0.25], [0.22, 3.05, 0.23], [-0.26, 0.3, 4.04]]}, {"site": "O1", "mean": -1.77, "tensor": [[-1.03, 0.04, -0.18], [-0.09, -2.43, 0.87], [-0.17, 0.82, -1.83]]}, {"site": "O2", "mean": -1.8, "tensor": [[-1.1, 0.17, -0.13], [0.19, -2.47, -0.84], [-0.15, -0.82, -1.82]]}, {"site": "O3", "mean": -1.77, "tensor": [[-2.56, 0.04, 0.7], [0.09, -0.98, -0.04], [0.77, 0.03, -1.76]]}, {"site": "O4", "mean": -2.06, "tensor": [[-2.77, -0.08, -1.16], [-0.11, -1.3, 0.04], [-1.18, 0.05, -2.13]]}, {"site": "O5", "mean": -1.77, "tensor": [[-1.79, 0.72, -0.28], [0.7, -2.43, 0.53], [-0.27, 0.4, -1.09]]}, {"site": "O6", "mean": -1.79, "tensor": [[-1.75, -0.63, -0.22], [-0.64, -2.48, -0.56], [-0.24, -0.54, -1.14]]}, {"site": "O7", "mean": -2.06, "tensor": [[-1.27, -0.08, 0.32], [-0.09, -1.3, -0.07], [0.29, -0.07, -3.62]]}, {"site": "O8", "mean": -1.77, "tensor": [[-1.49, 0.69, 0.43], [0.78, -2.42, -0.35], [0.43, -0.44, -1.39]]}, {"site": "O9", "mean": -1.8, "tensor": [[-1.5, -0.8, 0.39], [-0.83, -2.49, 0.27], [0.38, 0.27, -1.4]]}, {"site": "O10", "mean": -1.77, "tensor": [[-2.6, 0.01, -0.75], [0.11, -0.99, 0.08], [-0.68, 0.07, -1.72]]}, {"site": "O11", "mean": -1.77, "tensor": [[-1.32, 0.05, -0.05], [0.02, -0.99, -0.14], [0.02, -0.07, -3.0]]}, {"site": "O12", "mean": -2.06, "tensor": [[-3.3, 0.03, 0.87], [0.05, -1.3, -0.12], [0.85, -0.11, -1.58]]}, {"site": "F", "mean": -1.36, "tensor": [[-1.68, 0.01, -0.1], [0, -0.71, 0.01], [0.1, 0.01, -1.68]]}]}, "structure": {"cell": {"a": 9.952, "b": 7.437, "c": 9.953, "beta": 119.99}, "sites": [["Sr", "2a", 0.0095, 0, 0.2598], ["Sr", "2a", 0.2407, 0.9968, 0.75], ["Sr", "2a", 0.2496, 0.4976, 0.5096], ["Sr", "2a", 0.3331, 0.749, 0.1686], ["Sr", "2a", 0.3337, 0.249, 0.1654], ["Cr", "2a", 0.0304, 0.5003, 0.1309], ["Cr", "2a", 0.3689, 0.4964, 0.8992], ["Cr", "2a", 0.3996, 0.9969, 0.5305], ["O", "2a", 0.0891, 0.3171, 0.2475], ["O", "2a", 0.0942, 0.6829, 0.2478], ["O", "2a", 0.1282, 0.5014, 0.0312], ["O", "2a", 0.1662, 0.9958, 0.9793], ["O", "2a", 0.2507, 0.6781, 0.8367], ["O", "2a", 0.2535, 0.3128, 0.8497], ["O", "2a", 0.3131, 0.0011, 0.3339], ["O", "2a", 0.34, 0.1792, 0.5887], ["O", "2a", 0.3483, 0.8134, 0.5947], ["O", "2a", 0.403, 0.4975, 0.3722], ["O", "2a", 0.4685, 0.5004, 0.0966], ["O", "2a", 0.4796, 0.4977, 0.8133], ["F", "2a", 0.0004, 0.9926, 0.5002]], "relaxed_in": "r²SCAN+U (U = 1 eV on Cr)", "starting_structure": "a calculated one from the Materials Project"}, "ground_state": {"method": "r²SCAN+U", "program": "dft", "energy_above_hull_meV_per_atom": 0, "magnetic_order": "ferromagnetic", "kind_of_order_is_decided_in_this_method": false}, "notes_on_the_results": {"notes": ["Where the gap without exact exchange is narrow or closed, as it is here, HSE06's electronic permittivity can be far off.", "The remaining notes are on the crystal's structure and ground state.", "The crystal's structure is within 0.1 Å of space group P6_3.", "The crystal's relaxation began in space group P6_3/m with 42 atoms in the primitive cell, and didn't keep that symmetry.", "The magnetic order is undecided, since the lowest states are too close to rank with confidence.", "The gap depends on the order: in r²SCAN+U and on the same k-points, another state, with opposed spins and no net moment, has a gap that is 0.07 eV wider.", "In our tests on oxides of tetravalent or pentavalent Cr, so narrow a gap in r²SCAN with a U was typically a quarter of HSE06's. So it may be several times too narrow, though the only one that we could set against measurement was too wide."]}, "run_times": {"this_property": ["HSE06 single point (42 atoms, 16 k-points, spin-polarised): 95 min on 16 vCPUs (AMD EPYC).", "HSE06 DFPT permittivity and Born charges with their ground state (42 atoms, 16 k-points, spin-polarised): 5.0 h on 32 vCPUs (AMD EPYC).", "Together these used 185 vCPU-hours."]}}